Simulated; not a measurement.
{"series": "CH2C(CH2)OH* → CH2C(CH2)O* + H*, on the clean faces of conductors", "what_changes": "the face", "about": "These values are gathered from the members' own records, and the series may have further members that aren't given here. A pair of members is compared in the methods that have both. The methods disagree on it if two put it in opposite orders, each by more than any stated margin, and it's otherwise too close to tell if one is within that margin. Signs are counted likewise. A percentage is null where the mean size is within the margin. Agreement between methods doesn't show that they're right.", "quantities": [{"quantity": "the reaction's energy, in eV", "methods_and_checks": ["Plane-wave PAW DFT. rev-vdW-DF2 made the structures and vibrations, from starts that learned potentials proposed, and r²SCAN+rVV10, optB88-vdW and RPBE are single points on those structures. optB88-vdW is close kin to rev-vdW-DF2, so their agreement shows little, and RPBE has no dispersion, so it binds large fragments too weakly. A star marks what is adsorbed. Each fragment is alone in its cell on a clean face, where a film that grows is crowded and rough. Energies are electronic, with no zero-point energy unless they say so. Against 9 binding energies of H, O and small molecules on Ru, Rh and Ir, derived from measurements, the mean absolute error was 0.33 eV (29% of the mean size) in rev-vdW-DF2, 0.49 (43%) in r²SCAN+rVV10, 0.33 (29%) in optB88-vdW and 0.29 (25%) in RPBE. In rev-vdW-DF2, all of them were too strong. RPBE's error is mostly that of NH₃ and two alkanes, which it binds too weakly or not at all. In rev-vdW-DF2, 7 differences between them of over 0.2 eV (0.61 on average) were 25% off, and 100% had the right sign. So rev-vdW-DF2 missed our pass mark (0.2 eV and 25%, with differences under 50% off and 85% right in sign). Trends between faces are barely tested. No measured case had a halogen, a precursor or a large ligand, or was on Mo or a compound."], "members": [{"member": "Cu(111)", "rev-vdW-DF2": 0.05, "r²SCAN+rVV10": -0.21, "optB88-vdW": 0.08, "RPBE": 0.27}, {"member": "Ir(111)", "rev-vdW-DF2": -0.4, "r²SCAN+rVV10": -0.53, "optB88-vdW": -0.38, "RPBE": -0.28}], "agreement": {"margin": 0.05, "all methods but RPBE": {"on_each_member's_sign": {"agree": 1, "disagree": 1}, "on_each_pair's_order": {"agree": 1, "disagree": 0}}, "all methods": {"on_each_member's_sign": {"agree": 1, "disagree": 1}, "on_each_pair's_order": {"agree": 1, "disagree": 0}}, "r²SCAN+rVV10 against rev-vdW-DF2": {"on_each_member's_sign": {"agree": 1, "disagree": 0, "too_close_to_tell": 1}, "on_each_pair's_order": {"agree": 1, "disagree": 0}, "mean_difference": -0.195, "mean_absolute_difference_as_percent_of_the_mean_size": 86.7, "mean_absolute_difference_in_changes_between_members_as_percent_of_their_mean_size": 28.9}, "optB88-vdW against rev-vdW-DF2": {"on_each_member's_sign": {"agree": 1, "disagree": 0, "too_close_to_tell": 1}, "on_each_pair's_order": {"agree": 1, "disagree": 0}, "mean_difference": 0.025, "mean_absolute_difference_as_percent_of_the_mean_size": 11.1, "mean_absolute_difference_in_changes_between_members_as_percent_of_their_mean_size": 2.2}, "RPBE against rev-vdW-DF2": {"on_each_member's_sign": {"agree": 1, "disagree": 0, "too_close_to_tell": 1}, "on_each_pair's_order": {"agree": 1, "disagree": 0}, "mean_difference": 0.17, "mean_absolute_difference_as_percent_of_the_mean_size": 75.6, "mean_absolute_difference_in_changes_between_members_as_percent_of_their_mean_size": 22.2}}}, {"quantity": "the barrier, as the rise from the reactants to the highest of them, the top and the products, in eV", "methods_and_checks": ["Plane-wave PAW DFT. rev-vdW-DF2 made the structures and vibrations, from starts that learned potentials proposed, and r²SCAN+rVV10, optB88-vdW and RPBE are single points on those structures. optB88-vdW is close kin to rev-vdW-DF2, so their agreement shows little, and RPBE has no dispersion, so it binds large fragments too weakly. A star marks what is adsorbed. Each fragment is alone in its cell on a clean face, where a film that grows is crowded and rough. Energies are electronic, with no zero-point energy unless they say so. Against 15 barriers of small molecules on Ru, Rh, Ir and NiAl, derived from measurements (three are those of functionals that match molecular beams, one of them RPBE), the mean absolute error was 0.41 eV (46% of the mean size) in rev-vdW-DF2, 0.50 (55%) in r²SCAN+rVV10, 0.35 (39%) in optB88-vdW and 0.16 (18%) in RPBE. On average rev-vdW-DF2 put the 7 from the gas 0.56 eV (77%) too low, the 5 splittings on the surface 0.29 eV (31%) too low and the 3 recombinations 0.28 eV (22%) too high. In rev-vdW-DF2, 29 differences between them of over 0.2 eV (0.87 on average) were 58% off, and 86% had the right sign. So rev-vdW-DF2 missed our pass mark (0.2 eV and 25%, with differences under 50% off and 85% right in sign). RPBE met it. Trends between faces are barely tested. No measured case had a halogen, a precursor or a large ligand, or was on Mo or a silicide."], "members": [{"member": "Cu(111)", "rev-vdW-DF2": 0.88, "r²SCAN+rVV10": 0.88, "optB88-vdW": 0.92, "RPBE": 1.0}, {"member": "Ir(111)", "rev-vdW-DF2": 0.41, "r²SCAN+rVV10": 0.41, "optB88-vdW": 0.48, "RPBE": 0.58}], "agreement": {"margin": 0.05, "all methods but RPBE": {"on_each_member's_sign": {"agree": 2, "disagree": 0}, "on_each_pair's_order": {"agree": 1, "disagree": 0}}, "all methods": {"on_each_member's_sign": {"agree": 2, "disagree": 0}, "on_each_pair's_order": {"agree": 1, "disagree": 0}}, "r²SCAN+rVV10 against rev-vdW-DF2": {"on_each_member's_sign": {"agree": 2, "disagree": 0}, "on_each_pair's_order": {"agree": 1, "disagree": 0}, "mean_difference": 0.0, "mean_absolute_difference_as_percent_of_the_mean_size": 0.0, "mean_absolute_difference_in_changes_between_members_as_percent_of_their_mean_size": 0.0}, "optB88-vdW against rev-vdW-DF2": {"on_each_member's_sign": {"agree": 2, "disagree": 0}, "on_each_pair's_order": {"agree": 1, "disagree": 0}, "mean_difference": 0.055, "mean_absolute_difference_as_percent_of_the_mean_size": 8.5, "mean_absolute_difference_in_changes_between_members_as_percent_of_their_mean_size": 6.4}, "RPBE against rev-vdW-DF2": {"on_each_member's_sign": {"agree": 2, "disagree": 0}, "on_each_pair's_order": {"agree": 1, "disagree": 0}, "mean_difference": 0.145, "mean_absolute_difference_as_percent_of_the_mean_size": 22.5, "mean_absolute_difference_in_changes_between_members_as_percent_of_their_mean_size": 10.6}}}]}